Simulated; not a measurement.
{"formula": "Ag2ZnSiS4", "space_group": "Pc", "property": "point defect", "of": {"defect": "Sr on Ag's site", "site": ["Ag", "2a", 0, 0.1536, 0]}, "method": {"name": "HSE06 supercell at one k-point, with the atoms held where r²SCAN left them after a search in PBEsol, and corrected for its size", "program": "VASP 6.6.1, with our DFT code for the band gap and the permittivities, and pydefect 0.10.1 for the correction", "known_error": "Twenty donors' levels were 0.13 eV from measured ones on average, but the eight deeper than 0.1 eV were 0.3 off and the worst 1.2."}, "notes": ["Charges from +1 to −1 were calculated, in a supercell of 64 atoms whose images lie 12.1 Å apart. There, at one mean-value k-point, away from Γ, VASP relaxed nine defect structures with PBEsol, and then, with r²SCAN, the best at each charge that the defect held. A relaxation stops, often at its first step in the second functional, once it is predicted to gain under 4 meV more in the first or 8 meV in the second, and that gain is counted. One that runs out of steps may have up to 50 meV left. The size correction (after Kumagai and Oba) uses a static permittivity of 8.5 to 8.7 by axis. Of two sites it is on the one that is lowest at a charge of +1, by 0.26 eV in PBEsol. Its other charges were started only there, and on another site its levels may differ.", "A DX centre isn't ruled out, since the search has missed that deep state of charge −1 in other such donors. Only the nearest neighbours are listed, so longer bonds may be left out.", "The remaining notes are on the crystal's structure and ground state.", "r²SCAN puts Cu's and Ag's filled d levels too high, so such a compound's gap is typically 0.6 to 1.1 eV too narrow, and can close."], "caution": "Some of these results are doubtful; see the notes after them.", "values": {"host_band_gap_eV": 2.95, "stable_charges": [1, 0], "transition_levels": [{"charges": "+1/0", "above_valence_band_eV": 2.91, "below_conduction_band_eV": 0.04, "kind": "shallow donor"}]}, "structure": {"cell": {"a": 6.427, "b": 6.553, "c": 10.163, "beta": 128.8}, "sites": [["Ag", "2a", 0, 0.1536, 0], ["Ag", "2a", 0.234, 0.3205, 0.7475], ["Zn", "2a", 0.7418, 0.3142, 0.242], ["Si", "2a", 0.4979, 0.184, 0.4951], ["S", "2a", 0.1529, 0.1994, 0.4816], ["S", "2a", 0.4096, 0.3156, 0.2733], ["S", "2a", 0.6124, 0.1265, 0.0075], ["S", "2a", 0.8166, 0.3406, 0.7188]], "relaxed_in": "r²SCAN", "starting_structure": "a calculated one from the Materials Project"}, "ground_state": {"method": "r²SCAN", "program": "our DFT code", "energy_above_hull_meV_per_atom": 0, "magnetic_order": "none"}, "notes_on_the_results": {"notes": ["VASP then ran HSE06 on two of the defect's structures and on the perfect cell, with the atoms held. Those are the states that were stable in r²SCAN or might become so, and the hybrid hasn't tested any other charge. The valence-band top is the perfect cell's highest level, moved by r²SCAN's step from its k-point to the true top, and the gap of 3.0 eV is HSE06's by our DFT code.", "As the Fermi level rises through the gap, the defect's charge goes from +1 to 0. (+1/0) is shallow: no deeper state of its electron was found, and a hydrogen-like model with a calculated band mass of 0.23 free-electron masses binds it by roughly 0.043 eV. No negative state was found to be stable in the gap.", "Counting from the valence-band top, the study from r²SCAN's energies, in the same gap, has (+1/0) shallow, about 0.043 eV from the conduction-band bottom by a hydrogen-like model.", "At a charge of +1, it has 5 S at 2.83 to 3.39 Å, where Ag had 4 S at 2.55 to 2.61 Å, and lies 0.4 Å off the site.", "In HSE06 some of the charge is in a band at a charge of 0, so that state is left out.", "These further numbers aren't settled. A state at a charge of 0 isn't counted, since some of the charge is in a band. If it is counted, then by HSE06's own states, at +1 and 0, (+1/0) lies 0.45 eV inside the conduction band. The energy of so spread an electron depends on the cell. At its one k-point, the perfect crystal's lowest empty level lies 0.73 eV above the conduction-band bottom, and the electron gains up to 0.10 eV by exchange with itself.", "A shallow level's depth isn't the hybrid's own, since the model takes its mass and permittivity from the study in r²SCAN. HSE06 often makes so wide a gap too narrow, by a few tenths of an eV or, in the widest, by over 2 eV, so levels may lie further from one edge or both than is given, and one just inside the true gap may be missed."]}, "run_times": {"this_property": ["Our DFT code, r²SCAN single point (16 atoms, 36 k-points): 14 s on 4 vCPUs (AMD EPYC).", "Our DFT code, HSE06 single point with band energies (16 atoms, 36 k-points, bands at 1 k-point): 2.1 min on 16 vCPUs (AMD EPYC).", "Our DFT code, r²SCAN single point with band energies (16 atoms, 60 k-points, bands at 4 k-points): 22 s on 4 vCPUs (AMD EPYC).", "Our DFT code, r²SCAN DFPT Γ-point phonons, permittivity and Born charges with their ground state (16 atoms, 48 k-points, further k-points of its own for the field's response): 1.8 min on 16 vCPUs (AMD EPYC).", "pydefect, finite-size charge corrections, 15 runs: 2 to 3 s each on 4 vCPUs (AMD EPYC), summing to 33 s.", "Its runs, timed or not, include those on the perfect crystal, and the semilocal search for the defect's structures."]}}